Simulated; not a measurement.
{"formula": "Ca2AuSi", "space_group": "P2_1/m", "property": "orbital make-up of the electronic states", "method": {"name": "r²SCAN, with Löwdin's projections of the states", "program": "our DFT code", "known_error": "In our tests on 61 crystals, our DFT code and VASP agreed within 0.05 eV on a centre and 1 point on a share nine times in ten, but another choice of orbitals often changes a share by 10 to 60% of itself, and typically moves a centre by 0.1 eV, or by 0.3 for an early metal's d and 0.7 for a metal's p."}, "notes": ["Our DFT code projects the states on free atoms' orbitals, made orthogonal by Löwdin's method, and our own script averages over energy, so counts and shares are approximate.", "A shell's centre is the mean energy of the middle 80% of its filled states, over all its element's atoms, and its marks are the means around their 10% and 90% points. Its count includes its share of the bonds, so a formally empty shell has one too.", "Energies are from the Fermi level, and states are counted down to −12 eV, or −17 for Si 3p. A shell may have gaps between its marks, so its centre is a mean and needn't be a level. Weight in a distant band can pull a mark far out, and the centre too.", "Densities of states are of both spins, and are converged to about 5%, except beside narrow peaks and in dips. Those at the Fermi level are averaged over about 0.1 eV, so beside a steep edge they take in its tail.", "The rest of the states lies in shells that aren't named, such as most elements' outer s, or in no orbital, as between the atoms. Most metals' empty p shells aren't projected on, so their neighbours' counts and shares take in part of that weight.", "The empty d shell of Ca is projected on for the shares, and not for the counts.", "The d shell of Ca is wide enough to take in part of the neighbours' states, so its weight at the Fermi level can be too high.", "These states are calculated without spin–orbit coupling, which would split Au 5d."], "structure": {"cell": {"a": 5.732, "b": 4.428, "c": 8.282, "beta": 108.17}, "sites": [["Ca", "2e", 0.2121, 0.25, 0.4223], ["Ca", "2e", 0.7188, 0.25, 0.9331], ["Au", "2e", 0.1669, 0.25, 0.7784], ["Si", "2e", 0.653, 0.25, 0.285]], "relaxed_in": "r²SCAN", "starting_structure": "a calculated one from the Alexandria database"}, "values": {"filled_shells": {"Au 5d": {"electrons_per_atom": 9.7, "centre_eV": -5.03, "lower_mark_eV": -5.5, "upper_mark_eV": -4.2}, "Si 3p": {"electrons_per_atom": 4.0, "centre_eV": -1.97, "lower_mark_eV": -5.4, "upper_mark_eV": -0.5}}, "states_at_the_fermi_level_per_eV_per_atom": 0.49, "mean_states_per_eV_per_atom_in_ranges_from_the_fermi_level": {"−1.5 to 0 eV": 0.55, "−0.3 to 0 eV": 0.4, "0 to 0.3 eV": 0.54, "0 to 1.5 eV": 0.48}, "shares_at_the_fermi_level_percent": {"Ca 3d": 35, "Si 3p": 32, "Au 5d": 3, "the rest": 30}, "states_at_the_fermi_level_per_eV_per_atom_of_its_element": {"Ca 3d": 0.34, "Au 5d": 0.06, "Si 3p": 0.63}}, "ground_state": {"method": "r²SCAN", "program": "our DFT code", "energy_above_hull_meV_per_atom": 62, "magnetic_order": "none"}, "notes_on_the_results": {"notes": ["Within 1.5 eV of the Fermi level the density of states, per eV and atom and averaged over about 0.1 eV, is highest (0.89) at −0.85 eV. It stays above half of that from −1.38 to −0.33 eV. Within 1.5 eV of the Fermi level it is lowest (0.23) at +0.45 eV."]}, "run_times": {"this_property": ["Our DFT code, r²SCAN single point with density of states, 2 runs (8 atoms, 280 k-points, 1,620-point k-mesh for the density of states): 25 to 26 s each on 16 vCPUs (Intel Xeon).", "Of these, the runs added for the analysis of the shells (methods run: r²SCAN) used 6.9 vCPU-minutes.", "Of these, the runs added for the analysis of the Fermi level (methods run: r²SCAN) used 6.7 vCPU-minutes.", "A calculation may also rest on runs that weren't added for it."]}}